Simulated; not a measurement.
{"formula": "Sr3Ir8B6", "space_group": "Fmmm", "property": "optical response and colour of a metal", "method": {"name": "r²SCAN", "program": "dft", "known_error": "In our tests on 21 metals, its reflectance near 633 nm missed the measured one by 4 percentage points in the median, but by 19 to 28 in copper, TiN and AuAl₂, and in an earlier test by 38 in VN."}, "notes": ["The spectrum is that of independent particles, without local fields or spin–orbit coupling. The free electrons' damping isn't calculated, but taken as 0.1 eV. The transitions between bands are smeared by 0.1 eV, and their lifetimes, which would smooth peaks and dips, are left out.", "A reflectance is a flat surface's at normal incidence, and the colour is that of its mirror reflection in daylight. They and ε are means over polarisations. The film is free-standing and has that mean ε, and the sunlight is AM1.5G. The sphere is far smaller than the wavelength, and a value for a range is a mean over photon energy.", "The lowest plasmon is taken as the first energy at which ε₁ rises through zero with an ε₂ under 2, or under 5 if that zero is sharp. The strongest peak of energy loss can lie far higher. Over 8 eV ε₁ often grazes zero, so the plasmon can be many eV wide, and another zero could have counted. Its energy hasn't been tested against measurement."], "structure": {"cell": {"a": 5.607, "b": 10.005, "c": 17.163}, "sites": [["Sr", "4a", 0, 0, 0], ["Sr", "8i", 0, 0, 0.181], ["Ir", "8f", 0.25, 0.25, 0.25], ["Ir", "8i", 0, 0, 0.4131], ["Ir", "16j", 0.25, 0.25, 0.0841], ["B", "8h", 0, 0.3345, 0], ["B", "16m", 0, 0.1628, 0.3296]], "relaxed_in": "r²SCAN", "starting_structure": "a guess, made by putting other elements into another crystal's structure, and relaxing or resizing it with learned potentials"}, "values": {"unscreened_plasma_energy_of_free_electrons_eV": 3.19, "least_unscreened_plasma_energy_over_polarisations_eV": 2.47, "polarisation_of_plasmon_and_onset": "along a", "lowest_plasmon_eV": 15.09, "interband_onset_eV": null, "reflectance_percent": {"450 nm": 43, "550 nm": 47, "633 nm": 49, "650 nm": 49}, "permittivity_at_633_nm": {"ε1": 6.4, "ε2": 19}, "interband_ε2": {"0.5 eV": 20, "0.75 eV": 20, "1 eV": 21, "1.25 eV": 21, "1.5 eV": 20, "2 eV": 18, "3 eV": 13, "5 eV": 8.1}, "colour_CIELAB": {"L*": 74, "a*": 1, "b*": 4, "C*": 4}, "sunlight_absorbed_by_an_opaque_piece_percent": 51, "daylight_through_a_10_nm_film_percent": 27, "width_of_hyperbolic_range_eV": 0.0, "absorption_of_a_small_sphere_in_water_um2_per_um3": {"400 to 700 nm": 14, "700 to 1350 nm": 5.1}, "mean_interband_ε2_from_800_to_2500_nm": 21}, "ground_state": {"method": "r²SCAN", "program": "dft", "energy_above_hull_meV_per_atom": 9, "magnetic_order": "none"}, "notes_on_the_results": {"notes": ["The free electrons' plasma energy is 3.19 eV (3.6 along a, 3.4 along b and 2.5 along c). The plasmon is given for light polarised along a, where the crystal conducts best. That polarisation's ε₁ first rises through zero at 0.72 eV, but with an ε₂ of 23 that is too damped to count as a plasmon. The lowest zero that is sharp, or has little loss, is the plasmon at 15.09 eV.", "For light polarised along a, the ε₂ of the transitions between bands is already over 1 at 0.3 eV, the lowest energy that is looked at, so no onset is given. A clear window, in which it stays under 1 just above the plasmon, is looked for only where the plasmon lies under 5 eV.", "At 633 nm, depending on the polarisation, it reflects 45% along a, 52% along b and 51% along c, a contrast of 7 points.", "The absorption of a small sphere of it in water has no strong, clear peak between 0.5 and 5 eV, but rises to 48 μm² per μm³ by 5 eV. The sphere's plasmon needs ε₁ near −3.5 and a small ε₂.", "From 7.20 eV to 8 eV, the highest that is looked at, ε₁ is negative for one polarisation and positive for another, and that is the widest of several such stretches. But to count as hyperbolic it has to be larger in size than ε₂ in both, and no such range is 0.05 eV wide. Within that stretch it comes nearest at 7.64 eV, where ε is 0.54 + 5.2i along a, 1.1 + 6.5i along b and −0.79 + 6.5i along c."]}, "run_times": {"this_property": ["r²SCAN single point with independent-particle optics (17 atoms, 320 k-points, 160-point k-mesh for the optics, 223 bands, k·p interpolation between the k-points): 45 s on 16 vCPUs (AMD EPYC)."]}}